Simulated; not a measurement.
{"formula": "NiAgBi2", "space_group": "P-3m1", "property": "optical response and colour of a metal", "method": {"name": "r²SCAN", "program": "dft", "known_error": "In our tests on 21 metals, its reflectance near 633 nm missed the measured one by 4 percentage points in the median, but by 19 to 28 in copper, TiN and AuAl₂, and in an earlier test by 38 in VN."}, "notes": ["The spectrum is that of independent particles, without local fields or spin–orbit coupling. The free electrons' damping isn't calculated, but taken as 0.1 eV. The transitions between bands are smeared by 0.1 eV, and their lifetimes, which would smooth peaks and dips, are left out.", "A reflectance is a flat surface's at normal incidence, and the colour is that of its mirror reflection in daylight. They and ε are means over polarisations. The film is free-standing and has that mean ε, and the sunlight is AM1.5G. The sphere is far smaller than the wavelength, and a value for a range is a mean over photon energy. The dip is the lowest clear local minimum from 390 to 750 nm, and its place is only rough.", "r²SCAN puts the filled d bands of Ag too high, so any transitions from them begin too low, in a true metal by some tenths of an eV.", "The lowest plasmon is taken as the first energy at which ε₁ rises through zero with an ε₂ under 2, or under 5 if that zero is sharp. The strongest peak of energy loss can lie far higher. Over 8 eV ε₁ often grazes zero, so the plasmon can be many eV wide, and another zero could have counted. Its energy hasn't been tested against measurement."], "structure": {"cell": {"a": 4.301, "c": 5.634}, "sites": [["Ni", "1a", 0, 0, 0], ["Ag", "1b", 0, 0, 0.5], ["Bi", "2d", "1/3", "2/3", 0.2038]], "relaxed_in": "r²SCAN", "starting_structure": "a calculated one, made by putting other elements into a structure from the Materials Project or the Crystallography Open Database and relaxing it with the learned potential PET-OMat"}, "values": {"unscreened_plasma_energy_of_free_electrons_eV": 5.37, "least_unscreened_plasma_energy_over_polarisations_eV": 3.9, "polarisation_of_plasmon_and_onset": "across c", "lowest_plasmon_eV": 14.17, "interband_onset_eV": null, "reflectance_percent": {"450 nm": 62, "550 nm": 60, "633 nm": 64, "650 nm": 64}, "permittivity_at_633_nm": {"ε1": -8.6, "ε2": 24}, "dip_in_reflectance": {"wavelength_nm": 550, "reflectance_percent": 60}, "interband_ε2": {"0.5 eV": 36, "0.75 eV": 49, "1 eV": 49, "1.25 eV": 47, "1.5 eV": 34, "2 eV": 22, "3 eV": 15, "5 eV": 5.3}, "plasmonic_quality_−ε1/ε2_at_633_nm": 0.36, "colour_CIELAB": {"L*": 82, "a*": 2, "b*": -1, "C*": 2}, "sunlight_absorbed_by_an_opaque_piece_percent": 34, "daylight_through_a_10_nm_film_percent": 20, "width_of_hyperbolic_range_eV": 0.0, "absorption_of_a_small_sphere_in_water_um2_per_um3": {"400 to 700 nm": 13, "700 to 1350 nm": 3.5}, "mean_interband_ε2_from_800_to_2500_nm": 45}, "ground_state": {"method": "r²SCAN", "program": "dft", "energy_above_hull_meV_per_atom": 46, "magnetic_order": "none"}, "notes_on_the_results": {"notes": ["The free electrons' plasma energy is 5.37 eV (6.0 across c and 3.9 along c). The plasmon is given for light polarised across c, where the crystal conducts best. With the transitions between bands, the lowest plasmon lies at 14.17 eV, where that polarisation's ε₁ rises through zero and ε₂, with the free electrons' part, is 0.87.", "Up to 8 eV, the mean ε₂ of the transitions between bands has a local peak of 51 at 1.1 eV. For light polarised across c, the ε₂ of the transitions between bands is already over 1 at 0.3 eV, the lowest energy that is looked at, so no onset is given. A clear window, in which it stays under 1 just above the plasmon, is looked for only where the plasmon lies under 5 eV.", "At 633 nm, depending on the polarisation, it reflects 67% across c and 58% along c, a contrast of 8 points by the unrounded values.", "The absorption of a small sphere of it in water has no strong, clear peak between 0.5 and 5 eV, but rises to 102 μm² per μm³ by 5 eV. The sphere's plasmon needs ε₁ near −3.5 and a small ε₂.", "From 0.53 eV to 1.37 eV, ε₁ is negative for one polarisation and positive for another, and that is the widest of several such stretches. But to count as hyperbolic it has to be larger in size than ε₂ in both, and no such range is 0.05 eV wide. Within that stretch it comes nearest at 0.69 eV, where ε is −27 + 63i across c and 16 + 41i along c."]}, "run_times": {"this_property": ["r²SCAN single point with independent-particle optics (4 atoms, 800 k-points, 66 bands, k·p interpolation between the k-points): 51 s on 4 vCPUs (AMD EPYC)."]}}